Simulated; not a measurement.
{"formula": "CsKTl2Te2", "space_group": "P-3m1", "property": "band gap", "method": {"name": "HSE06, without phonons or spin–orbit coupling, but for the values that name the coupling", "program": "dft", "known_error": "In our tests on 56 compounds of Tl, Pb or Bi, HSE06 without spin–orbit coupling missed the measured gap by 0.5 eV on average, and was usually too wide."}, "notes": ["HSE06's band edges were sought on its k-mesh, at points where the ground state's bands lie at or near their edges, and where its own levels pointed to a narrower gap. So a place that symmetry doesn't fix is usually taken from those bands, and is only rough.", "The change that spin–orbit coupling makes to the gap is from HSE06 made self-consistent with it.", "In our tests on 16 gaps under 4 eV, HSE06 with the coupling was 0.2 eV narrower than measured on average, and it can be 1 eV narrower in an ionic crystal.", "Coordinates of k are in the reciprocal axes of the conventional cell."], "values": {"band_gap_eV": 1.75, "gap_type": "indirect", "valence_top_at": "near k = (0.36, 0.28, 0.5)", "conduction_bottom_at": "near k = (0.15, 0.15, 0)", "least_direct_gap_eV": 2.28, "least_direct_gap_at": "near k = (0.31, 0.28, 0.5)", "band_gap_with_spin_orbit_eV": 1.28, "least_direct_gap_with_spin_orbit_eV": 1.69}, "structure": {"cell": {"a": 5.785, "c": 7.894}, "sites": [["Cs", "1a", 0, 0, 0], ["K", "1b", 0, 0, 0.5], ["Tl", "2d", "1/3", "2/3", 0.2972], ["Te", "2d", "1/3", "2/3", 0.7129]], "relaxed_in": "r²SCAN+rVV10", "starting_structure": "a calculated one from the Alexandria database"}, "ground_state": {"method": "r²SCAN+rVV10", "program": "dft", "energy_above_hull_meV_per_atom": 22, "band_gap_eV": 1.55, "band_gap_with_spin_orbit_eV": 1.09, "magnetic_order": "none"}, "run_times": {"this_property": ["HSE06 single point with band energies, 2 runs (6 atoms): 17 s (18 k-points, bands at 3 k-points) and 19 s (48 k-points, bands at 9 k-points) on 16 vCPUs (Intel Xeon).", "HSE06+SOC single point with band energies (6 atoms, 18 k-points, bands at 3 k-points): 65 s on 16 vCPUs (Intel Xeon).", "Together these used 27 vCPU-minutes."]}}